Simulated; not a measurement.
{"formula": "AlSe", "space_group": "P6_3/mmc", "property": "lattice thermal conductivity", "of": {"temperature_K": 300}, "method": {"name": "the phonons' Boltzmann equation with three-phonon, four-phonon and isotope scattering, and wave-like tunnelling between branches, on forces from r²SCAN+rVV10", "program": "The DFT code, phono3py 4.13 and FourPhonon 1.3, with our own scripts for the force constants", "known_error": "In our test of r²SCAN+rVV10 near 300 K on 14 crystals of layers or chains, and none of molecules, it was typically a factor of 1.4 from the measured value, and mostly too high."}, "notes": ["The conductivity is a mean over directions, for the perfect lattice as it is at 0 K, whether or not that survives to this temperature.", "The force constants were fitted to the forces in 78 randomly displaced supercells, with Born charges found by perturbation theory with r²SCAN.", "Across weak bonds the value is the least sure: in three layered crystals, other random supercells moved it by 11 to 24%, and the ratio of the best direction to the worst by up to 37%.", "The strongest bonds set the cubic forces' share, which says little of a loosely held atom.", "The carriers' medians are weighted by the heat that each mode carries, and that of the free path needn't be the product of the other two. These medians follow whichever modes still carry the heat, so more scattering can raise them.", "The carriers' speed along a direction is only its part that way, and the figures that name no direction are of the mean.", "Branches are counted from the lowest at each wavevector.", "The phonons' mesh has 1,445 wavevectors, and a listed mode's share of the heat is that of all its equivalent wavevectors together. The modes nearest Γ also stand for the longer waves that the mesh misses, so their shares, and those of the lowest frequencies, depend on the mesh.", "The grains' walls are taken to scatter every phonon. The values by axis within one grain include tunnelling.", "Wavevectors q are in the reciprocal axes of the conventional cell.", "The remaining notes are on the crystal's structure and ground state.", "The gap in r²SCAN+rVV10 is typically 20 to 30% too narrow, by our tests."], "values": {"conductivity_W_per_m_K": 24, "conductivity_by_axis_W_per_m_K": {"a": 34, "b": 34, "c": 1.9}, "isotopically_pure_conductivity_W_per_m_K": 27, "conductivity_in_100_nm_grains_W_per_m_K": 11, "conductivity_by_axis_within_one_100_nm_grain_W_per_m_K": {"a": 16, "b": 16, "c": 0.91}, "frequency_below_which_heat_is_carried_in_100_nm_grains_cm-1": {"50%": 85, "90%": 121}, "percent_of_heat_by_the_lowest_three_branches_in_100_nm_grains": 29, "lattice_thermal_diffusivity_mm2_per_s": 16, "isochoric_heat_capacity_MJ_per_m3_K": 1.48, "heat_carriers": {"median_free_path_nm": 96, "median_speed_km_per_s": 2.4, "median_lifetime_ps": 37, "percent_of_heat_capacity_that_carries_half_the_heat": 4.1}, "heat_carriers_along_the_best_direction": {"median_speed_km_per_s": 2.1, "median_lifetime_ps": 36, "percent_of_heat_capacity_that_carries_half_the_heat": 2.6}, "heat_carriers_along_the_worst_direction": {"median_speed_km_per_s": 1.3, "median_lifetime_ps": 44, "percent_of_heat_capacity_that_carries_half_the_heat": 0.32}, "frequency_below_which_heat_is_carried_cm-1": {"50%": 69, "90%": 113}, "percent_of_heat_by_frequency_cm-1": {"0 to 20": 4, "20 to 40": 20, "40 to 60": 16, "60 to 80": 21, "80 to 100": 17, "100 to 120": 16, "120 to 140": 4, "over 140": 3}, "percent_of_heat_by_branch": {"1": 9, "2": 12, "3": 13, "4": 17, "5": 15, "6": 11, "7 to 24": 24}, "modes_that_carry_the_most_heat": [{"branch": 4, "at": "q = (1/17, 0, 1/5)", "equivalent_wavevectors": 12, "frequency_cm-1": 32, "speed_km_per_s": 4.9, "lifetime_ps": 110, "percent_of_heat": 3.1}, {"branch": 2, "at": "q = (1/17, 0, 0)", "equivalent_wavevectors": 6, "frequency_cm-1": 19, "speed_km_per_s": 3.1, "lifetime_ps": 410, "percent_of_heat": 2.8}, {"branch": 4, "at": "q = (1/17, 0, 0)", "equivalent_wavevectors": 6, "frequency_cm-1": 32, "speed_km_per_s": 5.1, "lifetime_ps": 150, "percent_of_heat": 2.8}, {"branch": 2, "at": "q = (1/17, 0, 1/5)", "equivalent_wavevectors": 12, "frequency_cm-1": 20, "speed_km_per_s": 3.0, "lifetime_ps": 230, "percent_of_heat": 2.5}, {"branch": 5, "at": "q = (1/17, 1/17, 1/5)", "equivalent_wavevectors": 12, "frequency_cm-1": 53, "speed_km_per_s": 4.4, "lifetime_ps": 83, "percent_of_heat": 1.6}, {"branch": 5, "at": "q = (1/17, 0, 2/5)", "equivalent_wavevectors": 12, "frequency_cm-1": 35, "speed_km_per_s": 4.5, "lifetime_ps": 69, "percent_of_heat": 1.4}, {"branch": 5, "at": "q = (1/17, 1/17, 2/5)", "equivalent_wavevectors": 12, "frequency_cm-1": 54, "speed_km_per_s": 4.2, "lifetime_ps": 65, "percent_of_heat": 1.1}, {"branch": 5, "at": "q = (2/17, 0, 1/5)", "equivalent_wavevectors": 12, "frequency_cm-1": 61, "speed_km_per_s": 4.3, "lifetime_ps": 53, "percent_of_heat": 1.0}], "heat_capacity_weighted_anharmonic_linewidth_percent_of_frequency": 0.62, "cubic_forces_at_classical_thermal_displacements_percent_of_harmonic": 17, "four_phonon_percent_of_heat_carrying_phonons_scattering": 12, "tunnelling_percent_of_conductivity": 0}, "structure": {"cell": {"a": 3.746, "c": 16.481}, "sites": [["Al", "4f", "1/3", "2/3", 0.1718], ["Se", "4f", "1/3", "2/3", 0.6023]], "relaxed_in": "r²SCAN+rVV10", "starting_structure": "a calculated one from the Alexandria database"}, "ground_state": {"method": "r²SCAN+rVV10", "program": "dft", "energy_above_hull_meV_per_atom": 11, "magnetic_order": "none"}, "notes_on_the_results": {"notes": ["The conductivity would be 17% higher without four-phonon scattering, and 12% lower in the relaxation-time approximation.", "Our own correction for the longest sound waves, which phono3py's mesh samples poorly, gives 6% of the conductivity.", "By the fitted force constants, the lowest optical mode at Γ is 21 cm⁻¹, moving the atoms mostly perpendicular to c, with 74% of its kinetic energy on Se and 26% on Al; and the lowest mode of the waves that double the cell, at A, is 15 cm⁻¹, moving the atoms mostly perpendicular to c, with 74% of its kinetic energy on Se and 26% on Al. Under 40 cm⁻¹ the fit can be off by tens of cm⁻¹, and can hide a weak instability. A mode can be low because its atoms are heavy, so these shares needn't show which atom is held most loosely.", "A separate calculation of its harmonic spectrum, by frozen waves, found no imaginary mode at its own wavevectors."]}, "run_times": {"this_property": ["Drawing of randomly displaced supercells: 1 s on 4 vCPUs (Intel Xeon).", "r²SCAN+rVV10 single point, 66 runs: from 6 s (40 atoms, 5 k-points) to 22 s (40 atoms, 24 k-points) on 16 vCPUs, summing to 11 min.", "r²SCAN+rVV10 single point, 16 runs (24 atoms): from 13 s (9 k-points) to 20 s (10 k-points) on 4 vCPUs (AMD EPYC), summing to 4.5 min.", "r²SCAN DFPT permittivity and Born charges with their ground state (8 atoms, 98 k-points, further k-points of its own for the field's response): 42 s on 4 vCPUs (AMD EPYC).", "phono3py and FourPhonon, phonon Boltzmann transport with three-phonon scattering and randomly sampled four-phonon processes, after a fit of force constants to given forces (8 atoms, 1,445 three-phonon q-points): 3.7 min on 16 vCPUs (AMD EPYC).", "Together these used 4.2 vCPU-hours."]}}